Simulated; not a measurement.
{"defect": "F in place of O", "place": "4.6 Å from the electrode's outer plane at interface 1, in the amorphous SiO₂", "stack": "amorphous SiO₂ between Ru(0001) electrodes with 1.1 more O per nm²", "series": ["F in place of O, in a stack of amorphous SiO₂ between Ru(0001) electrodes with 1.1 more O per nm², by its depth"], "model": "The clean cell has 185 atoms and an area of 95 Å², with sides of 9.8 and 9.8 Å. It repeats the electrode and the oxide with no vacuum, so it's a shorted capacitor with two interfaces, whose outer planes of metal are 21.1 Å apart. The electrode is 5 atomic planes of hcp Ru(0001). It has r²SCAN's lattice. The oxide has 1 O atom beyond its formula for each interface. The learned potential PET-MAD melted the oxide and cooled it over 19 ps to its bulk's density, with springs that kept the electrode whole, the silica fully bonded and the layers from mixing. r²SCAN took the lowest of 2 such stacks, tried 14 local disturbances on it (none of the last round lowered it by over 0.06 eV), and relaxed its atoms and period. A later switch of two bonds lowered it by 0.7 eV, and is included. It is one model, and a real interface has many structures. A barrier comes from a straight line through the oxide's inner potentials, extended towards the metal, though in a glass they can bend. ", "method": "Plane-wave PAW DFT, with waves that fade out about a cutoff of 510 eV and end at 561, a shifted 2×2×1 k-mesh and 0.2 eV of Gaussian smearing, extrapolated to none. The meta-GGA r²SCAN and the screened hybrid HSE06 each relaxed all the atoms, and the meta-GGA LAK is a single point on r²SCAN's structures. Each functional's last run had a search for lower electronic states, and a free spin unless a note says otherwise. A hybrid gives the oxide the widest gap of these, and is the least suited to the metal. The learned potential PET-MAD relaxed 14 starts at this site. r²SCAN relaxed 3 of the resulting forms, and then the lowest with its ions moved as for a higher and a lower charge. HSE06 began from r²SCAN's lowest, from any near rival of another charge, and with those moves if a level lay near the Fermi level. Before r²SCAN's lowest form was chosen, another learned potential relaxed 64 distortions of the best so far, and r²SCAN relaxed 3 of the new forms that it gave. The lattice is the clean stack's. Every formation energy includes r²SCAN's step to a 4×4×1 mesh, which is −0.01 eV. The oxide's band edges are its bulk's in the same functional, lined up by the potential at its inner atoms. A glass's lie in the tails of its bands. The cell is neutral, so any charge on the defect comes from the electrodes, whose Fermi level sets it. Every value is for this cell's 10.5 × 10¹³ defects per cm², with no correction to a lone defect. Inside the oxide that density favours smaller charges, lowers a positive defect's levels and raises a negative one's. No value has vibrations or temperature.", "known_errors": "Against 10 measured barriers for electrons, in stacks with stoichiometric interfaces, HSE06 was 1.34 eV off on average (42% of their size), mostly too low. That failed our check, as it did no better between like cases than predicting no change. Against 8 measured barriers for electrons, in stacks with oxidised interfaces, HSE06 was 0.80 eV off on average (25% of their size), mostly too low. That failed our check, as it did no better between like cases than predicting no change. A defect's shift of the barrier had the measured sign in 9 of 9 cases in HSE06, as a median over sites, though 7 of those medians were under 0.1 eV. No formation energy or size of a shift was checked. Where this model's barriers differ from a real gate's, a defect inside the oxide can take another charge there, and its energy differs by about its charge times that. In r²SCAN, doubling the cell's area (at one k-point) lowered the formation energies of charged defects inside the oxide by 0.07 to 0.21 eV in HfO₂ (four cases, averaging 3.5% of their mean size) and by 0.4 to 0.5 eV in SiO₂ (three, 23%). It moved two in amorphous Al₂O₃ by −0.1 and +0.7 eV, the second of which had rebuilt the small cell's glass, and two at an interface by up to 0.06 eV. A harder search, from other random starts, agreed within 0.02 eV in 22 of 23 sampled cases, and lowered one O vacancy in a glass by 1.4 eV (23%). Both used only PET-MAD. Further starts from another learned potential lowered 5 of 50 cases by over 0.1 eV, by a median of 0.4 eV (19%) and up to 4.8, and the method says whether this case had those. No search annealed, so a lower form can still be missed, above all in a glass.", "notes": ["The values in HSE06 are of another structure than r²SCAN's lowest. In HSE06 Si104 has left its site, 4.7 Å from the electrode's outer plane at interface 1, in the amorphous SiO₂, for a place 3.6 Å away and 1.9 Å from the electrode's outer plane at interface 1. O88, O184, O113, O181 and O165 also moved by over 1.7 Å. So the values are of the defect together with that rearrangement.", "The functionals give it different charges, as the electrode's gain shows, and so different shifts.", "In HSE06 the bonding also changed over 5 Å from the defect (Ru69–O165 and Ru74–O165), which is particular to this model, and the bands' shifts include that dipole. Atoms there moved by up to 2.3 Å, so in another cell the energy could differ by half an eV or more.", "With a free spin HSE06 makes a false magnet of this electrode (0.32 μB on its average atom), which its values here include.", "In HSE06 the spins of far atoms differ from the clean stack's, which adds noise to that energy."], "conventions": "A formation energy exchanges atoms with F₂ molecules and O₂ molecules. Edges and peaks count from the Fermi level, and the near atoms' places from the defect, with z rising through the oxide from interface 1 to 2. The barrier runs from the Fermi level to the oxide's conduction edge, and HSE06's is for its own relaxed stack. The bands' shift fades towards a far electrode because the two are shorted. The barrier's shift follows that of the bands back to the nearer interface, and a positive one raises the electrode's effective work function. A peak is one in the density of Kohn–Sham states on the oxide's atoms near the defect, between −5 and +2.8 eV, and isn't a charge transition level. An orbital of both spins that lay wholly on those atoms would count as two states. The defect's charge state counts from the clean site, and is inferred from the count of electrons, the spin and the electrode's gain of Bader electrons, where those agree. Other charge states are given if they were found within 0.7 eV in r²SCAN, or 0.35 in HSE06. The electrode's gain is a tenth to four fifths of the charge, since the oxide's polarisation offsets part of it, and its outer layer can take part.", "the_site_in_the_clean_stack_in_r²SCAN": [{"atom": "O172", "bonds_angstrom": ["Si 1.63", "Si 1.63"], "bader_charge": -1.68}], "formation_energy_eV": {"HSE06": 1.71, "LAK": 1.96, "r²SCAN": 1.96}, "inferred_charge_state": {"LAK": "+1", "r²SCAN": "+1"}, "other_charge_states_found_eV_higher": {"HSE06": {"+1": 0.21}}, "electron_barrier_of_the_clean_interface_eV": {"HSE06": 3.37, "LAK": 2.76, "r²SCAN": 3.07}, "shift_of_that_barrier_eV": {"HSE06": 0.27}, "agreement_of_the_functionals": {"formation_energy": "the same sign in all, with a spread of 0.25 eV, or 13% of its mean size"}, "relaxed_structure": {"HSE06": {"bonds_angstrom": {"F186": {"Si115": 1.56}}, "new_bonds_between_host_atoms_angstrom": {"Ru61–Si104": 2.87, "Ru62–Si104": 2.29, "Ru67–O88": 2.0, "Ru69–O165": 2.21, "Ru70–O181": 2.35, "Ru73–Si104": 2.44, "Ru74–O181": 2.14, "O94–Si115": 1.62}, "broken_bonds_angstrom": {"Ru74–O165": 3.43, "O88–Si115": 4.56, "O94–Si104": 5.01}, "largest_move_of_a_host_atom_angstrom": {"within 5 Å": 3.55, "beyond": 2.25}, "near_atoms_angstrom": {"F186": [0.0, 0.0, 0.0], "Si115": [0.66, -0.29, 1.39], "O92": [1.19, -1.8, 1.4], "O94": [1.87, 0.75, 1.65], "O164": [-0.46, -0.1, 2.57], "O167": [-2.09, 2.22, 0.35], "O142": [0.48, 3.01, 0.72], "O88": [-2.62, 0.45, -1.7], "Si122": [-3.13, 1.15, -0.34], "Si157": [-1.13, 3.37, 0.91], "O86": [-3.66, 0.15, 0.84], "Si125": [1.08, -3.25, 2.09], "Si102": [0.0, 0.25, 4.08], "Si134": [2.64, 0.89, 3.07], "O184": [2.86, 2.73, -1.39], "Ru67": [-2.43, 0.04, -3.64], "O179": [-0.41, -3.54, 2.6]}}, "r²SCAN": {"bonds_angstrom": {"F186": {"Si115": 1.76, "Si104": 1.8}}, "largest_move_of_a_host_atom_angstrom": {"within 5 Å": 0.23, "beyond": 0.11}}}, "other_minima_without_the_electronic_search": {"HSE06": [{"eV_higher": 0.21, "bonded_to": "two Si"}, {"eV_higher": 0.46, "bonded_to": "one Si", "spin_in_the_oxide_muB": 1.0}], "r²SCAN": [{"eV_higher": 0.1, "bonded_to": "one Si"}, {"eV_higher": 0.17, "bonded_to": "one Si", "spin_in_the_oxide_muB": 1.0}, {"eV_higher": 0.57, "bonded_to": "one Si"}]}, "electrons": {"HSE06": {"oxide_edges_nearest_the_defect_in_the_clean_stack_eV": {"valence": -4.12, "conduction": 3.35}, "those_edges_as_the_layer_of_defects_shifts_them_eV": {"valence": -3.83, "conduction": 3.64}, "peaks_that_it_adds_in_that_gap": "none found", "bader_electrons_gained_by_the_electrode": -0.16, "bader_charges": {"F186": -0.86, "Si115": 3.35}, "their_changes_from_the_clean_stack": {"Si115": 0.01}, "spin_on_the_near_atoms_muB": 1.87, "shift_of_the_oxide's_bands_eV_by_distance_from_that_interface": {"6 Å": 0.33, "9 Å": 0.14, "12 Å": 0.09, "15 Å": 0.04, "17 Å": 0.03}}, "LAK": {"oxide_edges_nearest_the_defect_in_the_clean_stack_eV": {"valence": -3.47, "conduction": 2.75}, "those_edges_as_the_layer_of_defects_shifts_them_eV": {"valence": -5.05, "conduction": 1.17}, "peaks_that_it_adds_in_that_gap": "none found", "bader_electrons_gained_by_the_electrode": 0.58, "bader_charges": {"F186": -0.91, "Si115": 3.38, "Si104": 3.38}, "their_changes_from_the_clean_stack": {"Si115": 0.0, "Si104": -0.01}, "spin_on_the_near_atoms_muB": 0.0, "shift_of_the_oxide's_bands_eV_by_distance_from_that_interface": {"6 Å": -1.6, "10 Å": -1.36, "12 Å": -1.12, "15 Å": -0.67, "17 Å": -0.38}}, "r²SCAN": {"oxide_edges_nearest_the_defect_in_the_clean_stack_eV": {"valence": -3.31, "conduction": 3.06}, "those_edges_as_the_layer_of_defects_shifts_them_eV": {"valence": -4.91, "conduction": 1.45}, "peaks_that_it_adds_in_that_gap": "none found", "bader_electrons_gained_by_the_electrode": 0.59, "bader_charges": {"F186": -0.91, "Si115": 3.35, "Si104": 3.35}, "their_changes_from_the_clean_stack": {"Si115": 0.0, "Si104": -0.02}, "spin_on_the_near_atoms_muB": 0.0, "shift_of_the_oxide's_bands_eV_by_distance_from_that_interface": {"6 Å": -1.62, "10 Å": -1.38, "12 Å": -1.13, "15 Å": -0.67, "17 Å": -0.38}}}, "run_times": ["search of the defect's forms with the learned potential PET-MAD (185 atoms): 264 s on 16 vCPUs (AMD EPYC).", "relaxation with r²SCAN, 6 runs (185 atoms): 163 to 4,857 s each on 16 vCPUs (AMD EPYC, AMD EPYC 9755, Intel Xeon).", "single point with r²SCAN, 2 runs (185 atoms): 195 to 492 s each on 16 vCPUs (AMD EPYC).", "relaxations with a learned potential, and not DFT (185 atoms): 11 s on one shared H100.", "relaxation with r²SCAN, 3 runs (185 atoms): 17 to 20 s each on one H100.", "single point with r²SCAN, 4 runs (185 atoms): 13 to 29 s each on one H100.", "single point with HSE06 (185 atoms): 1,002 s on one H200.", "relaxation with HSE06, 5 runs (185 atoms): 82 to 229 s each on one H100.", "single point with HSE06, 3 runs (185 atoms): 191 to 332 s each on one H100.", "single point with LAK, 4 runs (185 atoms): 747 to 4,133 s each on 16 vCPUs (AMD EPYC, Intel Xeon, Intel Xeon 6975P-C)."]}